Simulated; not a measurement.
{"formula": "K3LaU2Te6", "space_group": "C2/m", "property": "magnetic ground state among collinear orders", "method": {"name": "r²SCAN+rVV10", "program": "dft", "known_error": "On compounds of Ce, Yb and the actinides in our tests, it told rightly whether a magnet has a net moment or is an antiferromagnet in 29 of 41, and gave moments to 30 of 43 that have no magnetic order. Its competing phases and elements may have used any of our builds. Put on one zero, their energies agreed within 0.13 meV per atom in nine of ten, but about one magnetic run in fifty ended in another state."}, "notes": ["The moments are spins alone, and a site's is that within a sphere whose radius is about 0.4 of its atom's shortest bond.", "The values with spin–orbit coupling rest on a further run, with no atom moved and the spins started along c. All the others leave it out. A small change in an actinide's spin doesn't show that the coupling matters little.", "A partly filled 5f shell has several states in r²SCAN, and a calculation can end in one that is up to 0.1 eV per atom above the lowest, with another gap and another ranking of the magnetic orders.", "The moments on uranium are the spins alone, without the orbital moment, which opposes the spin and is usually as large or larger. The real moments on uranium, and their order, may be quite different, or they may vanish.", "With moments on an open 5f shell, the gap in r²SCAN+rVV10 was typically one to two thirds of HSE06's in our tests, both without spin–orbit coupling, which may narrow them.", "With spin–orbit coupling a gap in r²SCAN+rVV10 is usually too narrow, so it needn't be nearer the real one than the gap without."], "caution": "Some of these results are doubtful; see the notes after them.", "values": {"magnetic_order": "antiferromagnetic", "kind_of_order_is_decided_in_this_method": true, "net_moment_μB_per_formula_unit": 0.0, "site_moments_μB": {"U": [2.79, -2.79]}, "with_spin_orbit": {"sizes_of_spin_moments_μB": {"U": 2.65}}, "without_it_on_the_same_k_points": {"sizes_of_spin_moments_μB": {"U": 2.79}}}, "structure": {"cell": {"a": 8.006, "b": 13.86, "c": 8.525, "beta": 108.24}, "sites": [["K", "2a", 0, 0, 0], ["K", "4g", 0, 0.3348, 0], ["La", "2d", 0, 0.5, 0.5], ["U", "4h", 0, 0.1667, 0.5], ["Te", "4i", 0.2351, 0, 0.7186], ["Te", "8j", 0.2419, 0.3312, 0.719]], "relaxed_in": "r²SCAN+rVV10", "starting_structure": "a calculated one from the Alexandria database"}, "ground_state": {"method": "r²SCAN+rVV10", "program": "dft", "energy_above_hull_meV_per_atom": 0}, "notes_on_the_results": {"notes": ["By their coarse meshes of k-points, the list's energies can be several meV off.", "Spins are opposed in 1/3 of the U–U pairs at 4.62 Å. The spins form (1 1 −1) layers 2.0 to 4.0 Å apart, two up and two down.", "This is the lowest state found from 11 collinear starts. The list's distances and energies, per U, are from rougher runs with fewer k-points, on the structure relaxed from parallel spins. With the two compared states relaxed and with the full k-points, this state lies 4.0 meV per U below parallel spins. The list leaves out further states, from −4.4 up.", "The ground state's band edges weren't searched for again with spin–orbit coupling, so its gap with that may be too wide."]}}